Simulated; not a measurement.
{"formula": "Mg2AlSi2", "space_group": "P4/mbm", "property": "plasma frequency and Fermi velocity", "method": {"name": "r²SCAN", "program": "The DFT code and BoltzTraP2 26.3.1", "known_error": "In our tests on 28 metals, its plasma frequencies missed the measured ones by 13% in the median and were mostly too high, most of all in the magnets Fe and FeSn, at 1.7 and 2.6 times the measured."}, "notes": ["BoltzTraP2 interpolated the bands from 740 irreducible k-points. The sums over the Fermi surface are at 300 K, without spin–orbit coupling. The plasma frequency is Drude's, unscreened. All electrons are taken to have one mean free path λ, which isn't calculated. Correlations that make electrons heavier are left out."], "values": {"plasma_frequency_eV": 5.96, "rms_fermi_velocity_1e5_m_per_s": 9.13, "resistivity_times_mean_free_path_1e-16_ohm_m2": 13.5, "lowest_plasma_frequency_eV": 5.6, "highest_plasma_frequency_eV": 6.63, "resistivity_times_mean_free_path_along_best_axis_1e-16_ohm_m2": 10.9, "resistivity_times_mean_free_path_along_worst_axis_1e-16_ohm_m2": 15.4}, "structure": {"cell": {"a": 6.514, "c": 4.202}, "sites": [["Mg", "4g", 0.1789, 0.6789, 0], ["Al", "2b", 0, 0, 0.5], ["Si", "4h", 0.373, 0.873, 0.5]], "relaxed_in": "r²SCAN", "starting_structure": "a calculated one from the Alexandria database"}, "ground_state": {"method": "r²SCAN", "program": "dft", "energy_above_hull_meV_per_atom": 124, "magnetic_order": "none"}, "notes_on_the_results": {"notes": ["The plasma frequency is 5.60 eV in the ab plane and 6.63 along c, with a root mean square of 5.96. On their own k-mesh, these sums have 0.29 states per eV and atom at the Fermi level.", "The resistivity times λ is 15.4 × 10⁻¹⁶ Ω m² in the ab plane and 10.9 along c, with a harmonic mean of 13.5."]}, "run_times": {"this_property": ["r²SCAN single point with band energies (10 atoms, 250 k-points, bands at 54 k-points): 12 s on 4 vCPUs (AMD EPYC).", "r²SCAN single point with band energies, 6 runs (10 atoms, 250 k-points): from 6 s (bands at 120 k-points) to 12 s (bands at 740 k-points) on 16 vCPUs (AMD EPYC), summing to 48 s.", "BoltzTraP2, band interpolation and Boltzmann transport, 4 runs (10 atoms): from 8 s (5 bands, 54 irreducible k-points) to 14 s (6 bands, 740 irreducible k-points) on 4 vCPUs (AMD EPYC), summing to 43 s.", "Together these used 16 vCPU-minutes."]}}